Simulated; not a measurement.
{"material": "amorphous Sb₄₈Ge₁₂Te₄₀", "family": "selector and phase-change alloys", "design": {"base": "Sb", "second": "Ge", "second_percent": 12, "third": "Te", "third_percent": 40, "fourth": null, "fourth_percent": 0}, "nominal_atomic_percent": {"Ge": 12.0, "Sb": 48.0, "Te": 40.0}, "method": "One cell of this glass, which learned potentials quenched from the melt and DFT then relaxed. One cell's values scatter about the glass's. The melts were cooled under a load, which was chosen to bring six trial glasses near their measured densities. So fast a quench leaves more disorder than a real glass has, and the composition may really crystallise or unmix. The cells were relaxed in r²SCAN+rVV10 at one k-point, without spin, first by VASP and then more tightly by our DFT code, which moved this cell's atoms by up to 0.10 Å. The density, the neighbours, the spectrum and HSE06's levels are our DFT code's, of the cells as it left them. The moduli, the formation energy and any dielectric constant are VASP's, of the cells as VASP had left them. A cell counts as relaxed if no force is over 0.15 eV/Å. A learned potential proposes how the ions follow a strain or a field, and directions in which it slides are pinned. That can leave one cell's modulus a fifth too high. The moduli are Voigt's averages, an upper bound. Neighbours are counted within 0.4 Å of the sum of their covalent radii but not across four-membered rings, and their means are over the atoms. The mean bond length averages each kind of bond's median. The formation energy is from the elements' crystals and molecules, whose runs had their own cutoff and k-meshes, with no correction. The electrons' responses are plain r²SCAN's. The spectrum is our DFT code's, of independent electrons on a 2×2×2 mesh, with the empty bands raised by HSE06's shift. Tauc's line is fitted where α is 100,000 to 400,000 per cm. The index is at 1550 nm, from that spectrum alone. The index leaves out the defects' absorption, below the Tauc gap or under 0.25 eV in r²SCAN. A nearly gapless cell's index can be a fifth from the others'. In plain r²SCAN this cell's gap is 0.31 eV at Γ, but 0.08 eV on the spectrum's mesh, so a gap at Γ overstates its band gap.", "check_against_measurements": {"summary": "Against measurements on chalcogenide films and glasses, this method's mean error, and its root-mean-square error in a change, were: density 3% low and 4% (32 cases, and 1 with no value); Young's modulus 14% low and 20% (32 cases); index 7% high and 11% (18 cases); dielectric constant κ 4% high and 24% (8 cases, and 2 with no value); Tauc gap 22% low and 29% (27 cases). Over amorphous materials of all sorts, they were 1% high and 2% for 50 bond lengths, and 1% high and 13% for 53 coordination numbers. Between like materials the Tauc gap did no better than predicting no change. There were too few cases to judge dielectric constant κ. No formation energy or thermal conductivity was compared. The check didn't have our DFT code's relaxation, spectra and levels, so the errors with those are untested.", "properties": {"density": {"bar": "met", "least_change_taken_as_resolved": "10%"}, "Young's modulus": {"bar": "missed, with an error in a change of 20%, against a bar of 13% and 44% for predicting no change", "least_change_taken_as_resolved": "22%"}, "refractive index": {"bar": "missed, with an error in a change of 11%, against a bar of 3.5% and 22% for predicting no change", "least_change_taken_as_resolved": "13%"}, "mean bond length": {"bar": "missed, with an error in a change of 2.7% among films, against a bar of 2% and 22% for predicting no change", "least_change_taken_as_resolved": "4%"}, "mean coordination number": {"bar": "missed, with an error in a change of 13% (15% among films), against a bar of 10% and 69% for predicting no change", "least_change_taken_as_resolved": "17%"}}, "failed": {"Tauc gap, between like materials": "an error in a change of 29%, against a bar of 9% and 24% for predicting no change"}}, "atoms_in_the_cell": {"Ge": 12, "Sb": 48, "Te": 40}, "density_g_per_cm3": 5.868, "youngs_modulus_gpa": null, "mean_coordination": 2.88, "mean_bond_length_angstrom": 2.829, "formation_energy_ev_per_atom": 0.062, "refractive_index": 5.208, "tauc_gap_ev": 0.48, "bulk_modulus_gpa": null, "shear_modulus_gpa": null, "hse06_gap_between_levels_at_gamma_ev": 0.454, "failures": ["It gave no response to a field. As VASP had left it, its gap in r²SCAN is under 0.25 eV, which is too narrow for a finite field."], "structure_from_the_learned_potential": {"cubic_cell_side_angstrom": 14.769, "positions_angstrom": {"Ge": [[12.2, 11.499, 6.739], [11.826, 6.998, 12.915], [4.788, 8.491, 1.369], [13.933, 13.249, 6.249], [8.626, 11.404, 5.296], [0.66, 6.14, 7.713], [0.392, 0.746, 6.554], [12.303, 4.392, 1.21], [7.071, 13.474, 10.542], [1.833, 14.695, 13.825], [11.405, 0.573, 8.79], [6.674, 7.847, 4.893]], "Sb": [[4.662, 3.461, 12.488], [1.491, 10.488, 14.733], [6.318, 12.992, 2.138], [9.215, 3.896, 7.912], [12.716, 12.597, 13.974], [14.762, 13.298, 2.746], [12.242, 14.089, 4.022], [3.932, 7.951, 5.383], [2.613, 9.799, 7.278], [6.659, 1.538, 13.131], [5.099, 6.556, 11.935], [3.931, 4.761, 3.459], [9.952, 14.432, 6.719], [7.468, 9.873, 12.948], [7.524, 7.031, 13.478], [10.341, 2.766, 5.496], [4.895, 5.987, 7.887], [12.941, 3.911, 5.809], [4.254, 3.203, 7.808], [9.226, 4.849, 3.77], [12.34, 13.514, 10.553], [4.042, 1.747, 10.299], [0.969, 11.687, 5.017], [11.461, 8.347, 1.996], [6.754, 11.926, 8.281], [6.978, 1.326, 10.018], [3.175, 0.621, 3.468], [8.638, 14.172, 14.491], [9.447, 6.548, 11.318], [3.978, 11.733, 8.994], [10.656, 12.772, 1.223], [5.56, 4.895, 1.029], [9.636, 10.13, 0.499], [13.591, 5.153, 9.792], [2.85, 2.435, 14.583], [14.013, 9.303, 4.657], [13.773, 11.016, 1.33], [2.553, 13.12, 11.672], [1.471, 0.123, 9.586], [5.023, 2.422, 4.738], [14.062, 0.45, 14.457], [14.351, 4.216, 14.207], [1.108, 7.488, 12.179], [6.907, 2.459, 2.579], [4.952, 0.938, 1.053], [6.912, 9.072, 8.878], [10.923, 7.097, 4.601], [10.513, 1.584, 13.946]], "Te": [[11.088, 2.182, 1.874], [12.236, 4.223, 12.316], [10.395, 6.135, 0.527], [2.582, 7.526, 9.079], [10.21, 12.009, 8.369], [11.189, 11.24, 4.308], [1.648, 3.531, 2.385], [13.449, 2.095, 8.219], [2.731, 12.952, 0.822], [13.242, 5.577, 3.334], [5.249, 10.534, 14.654], [6.857, 5.492, 9.9], [10.066, 2.285, 10.179], [9.34, 9.2, 10.362], [7.043, 5.316, 5.661], [14.387, 7.08, 14.615], [0.452, 11.12, 12.167], [5.424, 13.36, 12.566], [14.044, 1.73, 4.271], [1.001, 7.109, 5.199], [3.373, 9.651, 3.202], [7.391, 0.821, 7.11], [9.327, 13.124, 11.855], [8.37, 0.071, 3.061], [13.138, 9.168, 7.32], [4.747, 13.216, 4.462], [11.544, 9.808, 13.141], [13.844, 0.998, 11.68], [7.016, 7.231, 2.23], [1.524, 4.813, 11.367], [14.592, 12.553, 8.954], [13.494, 7.867, 10.649], [1.702, 3.795, 6.816], [3.323, 14.059, 7.528], [5.134, 9.437, 11.138], [7.57, 10.596, 2.976], [8.848, 8.823, 6.145], [3.425, 6.637, 0.109], [11.158, 5.954, 8.183], [8.564, 3.593, 13.603]]}}, "structure_relaxed_by_dft": {"cubic_cell_side_angstrom": 14.956, "positions_angstrom": {"Ge": [[12.4, 11.705, 6.879], [11.84, 7.081, 13.026], [5.177, 8.826, 1.551], [14.324, 13.302, 6.796], [8.824, 11.613, 5.627], [0.588, 6.216, 7.577], [0.39, 0.724, 6.523], [12.474, 4.407, 1.041], [6.893, 13.841, 10.65], [1.754, 14.565, 14.212], [11.739, 0.61, 8.838], [6.765, 8.039, 5.055]], "Sb": [[4.786, 3.888, 13.294], [1.616, 10.298, 0.309], [6.367, 13.224, 2.409], [9.288, 3.751, 8.035], [13.15, 12.438, 14.057], [14.793, 13.321, 2.802], [12.021, 14.054, 3.472], [3.886, 8.12, 5.337], [2.634, 9.947, 7.252], [6.712, 1.741, 13.206], [5.193, 6.774, 11.963], [3.983, 4.845, 3.269], [10.293, 14.588, 6.745], [7.692, 10.063, 13.043], [7.594, 7.212, 13.596], [10.467, 2.71, 5.608], [4.748, 6.076, 7.931], [13.044, 3.908, 6.035], [4.188, 3.301, 8.029], [9.228, 4.789, 3.9], [12.671, 13.755, 10.644], [3.88, 2.288, 10.722], [0.883, 11.793, 5.126], [11.588, 8.325, 2.007], [6.758, 12.172, 8.444], [6.719, 1.568, 10.246], [3.199, 0.654, 3.554], [8.712, 14.388, 14.644], [9.5, 6.644, 11.479], [3.986, 11.832, 9.068], [10.908, 12.837, 0.912], [5.657, 5.163, 0.88], [9.728, 10.165, 0.626], [13.76, 5.154, 9.983], [2.743, 2.28, 14.742], [14.133, 9.408, 4.704], [13.956, 10.962, 1.412], [2.605, 13.328, 11.907], [1.856, 0.356, 9.928], [5.103, 2.547, 4.621], [14.167, 0.212, 14.751], [14.584, 4.279, 14.013], [1.067, 7.621, 12.309], [6.759, 2.458, 2.276], [4.745, 0.711, 1.052], [7.015, 9.25, 8.987], [11.037, 6.999, 4.56], [10.647, 1.512, 14.079]], "Te": [[11.133, 2.249, 1.796], [12.299, 4.251, 12.319], [10.495, 6.177, 0.479], [2.523, 7.652, 9.06], [10.465, 12.25, 8.542], [11.346, 11.408, 4.454], [1.717, 3.652, 2.077], [13.815, 2.131, 8.321], [2.762, 12.83, 1.014], [13.222, 5.482, 3.342], [5.577, 10.788, 14.878], [6.845, 5.918, 9.814], [10.166, 2.151, 10.204], [9.46, 9.288, 10.409], [7.068, 5.446, 5.712], [14.599, 7.031, 14.704], [0.717, 10.625, 12.641], [5.282, 13.544, 12.747], [14.045, 1.613, 4.38], [0.979, 7.19, 5.057], [3.72, 10.076, 3.341], [7.801, 0.706, 7.168], [9.194, 13.427, 11.875], [8.429, 0.252, 2.872], [13.153, 9.257, 7.321], [4.898, 13.639, 4.756], [11.469, 9.887, 13.361], [14.232, 0.896, 11.992], [7.309, 7.541, 2.48], [1.403, 4.701, 11.559], [14.886, 12.521, 9.282], [13.669, 7.91, 10.733], [1.803, 3.934, 6.682], [3.514, 14.317, 7.817], [5.335, 9.685, 11.321], [7.737, 10.961, 3.274], [8.979, 8.922, 6.256], [3.703, 7.116, 0.221], [11.387, 5.748, 8.112], [8.783, 3.6, 13.563]]}}, "structure_as_vasp_had_left_it": {"cubic_cell_side_angstrom": 14.96, "positions_angstrom": {"Ge": [[12.414, 11.728, 6.87], [11.853, 7.093, 13.029], [5.171, 8.821, 1.535], [14.357, 13.306, 6.792], [8.834, 11.622, 5.616], [0.594, 6.214, 7.613], [0.412, 0.727, 6.503], [12.468, 4.417, 1.076], [6.915, 13.84, 10.659], [1.758, 14.565, 14.204], [11.732, 0.61, 8.838], [6.757, 8.034, 5.042]], "Sb": [[4.782, 3.882, 13.265], [1.607, 10.294, 0.288], [6.339, 13.21, 2.384], [9.273, 3.755, 8.02], [13.12, 12.458, 14.074], [14.834, 13.329, 2.786], [12.089, 14.136, 3.5], [3.878, 8.103, 5.331], [2.643, 9.955, 7.245], [6.72, 1.735, 13.221], [5.198, 6.779, 11.967], [3.99, 4.858, 3.282], [10.282, 14.607, 6.728], [7.727, 10.074, 13.028], [7.613, 7.217, 13.598], [10.472, 2.708, 5.598], [4.746, 6.073, 7.931], [13.029, 3.938, 6.089], [4.189, 3.288, 8.044], [9.227, 4.796, 3.885], [12.656, 13.744, 10.647], [3.885, 2.25, 10.738], [0.913, 11.788, 5.123], [11.593, 8.347, 2.02], [6.773, 12.18, 8.442], [6.737, 1.566, 10.252], [3.169, 0.659, 3.539], [8.714, 14.386, 14.651], [9.515, 6.635, 11.474], [3.996, 11.839, 9.074], [10.899, 12.852, 0.952], [5.663, 5.152, 0.876], [9.72, 10.179, 0.633], [13.807, 5.12, 10.025], [2.73, 2.288, 14.736], [14.138, 9.417, 4.694], [13.955, 10.962, 1.413], [2.63, 13.278, 11.92], [1.828, 0.315, 9.958], [5.081, 2.538, 4.641], [14.174, 0.219, 14.773], [14.569, 4.286, 14.089], [1.068, 7.632, 12.313], [6.761, 2.463, 2.303], [4.743, 0.724, 1.048], [7.019, 9.246, 8.974], [11.03, 7.015, 4.578], [10.65, 1.515, 14.077]], "Te": [[11.12, 2.253, 1.801], [12.306, 4.248, 12.36], [10.504, 6.191, 0.479], [2.538, 7.665, 9.075], [10.468, 12.258, 8.533], [11.369, 11.448, 4.442], [1.716, 3.66, 2.094], [13.83, 2.116, 8.325], [2.764, 12.826, 1.004], [13.229, 5.499, 3.365], [5.576, 10.778, 14.857], [6.856, 5.926, 9.811], [10.176, 2.175, 10.206], [9.475, 9.288, 10.398], [7.062, 5.433, 5.706], [14.586, 7.057, 14.715], [0.674, 10.641, 12.628], [5.309, 13.565, 12.771], [14.04, 1.597, 4.365], [0.967, 7.182, 5.08], [3.698, 10.063, 3.324], [7.789, 0.73, 7.173], [9.226, 13.43, 11.877], [8.415, 0.229, 2.868], [13.149, 9.272, 7.316], [4.874, 13.639, 4.744], [11.46, 9.901, 13.356], [14.218, 0.889, 12.0], [7.306, 7.523, 2.462], [1.405, 4.705, 11.571], [14.901, 12.525, 9.286], [13.676, 7.896, 10.724], [1.8, 3.927, 6.691], [3.51, 14.33, 7.826], [5.347, 9.697, 11.317], [7.73, 10.954, 3.269], [8.975, 8.922, 6.249], [3.699, 7.099, 0.207], [11.415, 5.728, 8.074], [8.786, 3.615, 13.572]]}}, "notes_on_the_results": {"why_null": "Values of youngs_modulus_gpa, bulk_modulus_gpa and shear_modulus_gpa that aren't known to be sound are left out."}, "run_times": ["melt and quench on a learned NEP in LAMMPS, and an anneal on PET-MAD-S 1.6, 6 runs (100 atoms): 677 to 1,207 s each on 4 vCPUs (AMD EPYC, Intel Xeon).", "r²SCAN+rVV10 relaxation in our DFT code, 5 runs (100 atoms): 97 to 453 s each on 8 vCPUs (AMD EPYC).", "r²SCAN optical spectrum and HSE06 levels in our DFT code, 5 runs (100 atoms): 121 to 186 s each on 16 vCPUs (AMD EPYC)."]}